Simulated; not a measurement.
{"formula": "Cu2ZnSiS4", "space_group": "Pmn2_1", "property": "refractive index and optical absorption", "method": {"name": "r²SCAN by independent particles, moved to HSE06's gap, without excitons, local fields, phonons or spin–orbit coupling", "program": "dft", "known_error": "In our tests on 54 crystals with direct gaps over 1.2 eV, it missed the refractive index measured below the gap by 3% on average, while Abbe numbers were about a quarter too high, and absorption near the edge was often only half the measured."}, "notes": ["The onsets share the error of HSE06's gap. In our tests on 80 compounds of Cu or Ag, HSE06 missed the measured gap by 0.35 eV on average, and was usually too narrow.", "The remaining notes are on the crystal's structure and ground state.", "r²SCAN puts Cu's and Ag's filled d levels too high, so such a compound's gap is typically 0.6 to 1.1 eV too narrow, and can close."], "values": {"refractive_index_at_long_wavelengths": 2.49, "electronic_permittivity": 6.21, "refractive_index_at_589_nm": 2.62, "refractive_index_at_589_nm_by_polarisation": {"along a": 2.57, "along b": 2.63, "along c": 2.66}, "birefringence_at_long_wavelengths": 0.074, "birefringence_at_589_nm": 0.091, "abbe_number": null, "onset_of_direct_absorption_at_1_per_μm_eV": 2.94, "onset_above_band_gap_eV": 0.27, "onset_of_direct_absorption_at_10_per_μm_eV": 3.94, "direct_absorption_at_589_nm_per_μm": 0, "efficiency_of_an_ideal_solar_cell_0.5_μm_thick_by_direct_absorption_percent": 5.8}, "structure": {"cell": {"a": 7.311, "b": 6.411, "c": 6.116}, "sites": [["Cu", "4b", 0.248, 0.1718, 0], ["Zn", "2a", 0, 0.3482, 0.4907], ["Si", "2a", 0, 0.6703, 0.9897], ["S", "2a", 0, 0.3554, 0.8739], ["S", "2a", 0, 0.6803, 0.3405], ["S", "4b", 0.2371, 0.8341, 0.8712]], "relaxed_in": "r²SCAN", "starting_structure": "a measured one from the Crystallography Open Database"}, "ground_state": {"method": "r²SCAN", "program": "dft", "energy_above_hull_meV_per_atom": 0, "magnetic_order": "none"}, "notes_on_the_results": {"notes": ["Every transition is moved up by 0.88 eV, which makes the least direct gap 2.67 eV, as in HSE06. That is also its band gap.", "The transition across r²SCAN's least direct gap, at Γ, is weak: its Kane energy 2|p|²/m is 0.71 eV, as a mean over polarisations (2.1 along a, 0.00 along b and 0.00 along c). The first transition at that point whose mean Kane energy is 1 eV or more lies 0.25 eV higher.", "Some polarisation reaches 1 per μm at 2.74 eV, and at 2.97 eV all of them do, a spread of 0.24 eV. By axis, it is first reached at 2.74 eV along a, 2.97 eV along b and 2.95 eV along c.", "Up to 10 eV, the mean ε₂, smoothed, has peaks of 8.6 at 5.0 eV and 8.7 at 8.0 eV.", "The mean index rises by 0.1166 from 656 to 486 nm, for an Abbe number of 13.9, which doesn't count, since the crystal absorbs at or near those wavelengths.", "Sunlight (AM1.5G) offers 4.3 mA/cm² above the band gap of 2.67 eV, of which a film 500 nm thick on a mirror, with no reflection at its front, absorbs 2.7. With only the radiative loss of a perfect absorber with that gap, a film's efficiency would be 5.8%."]}, "run_times": {"this_property": ["HSE06 single point with band energies (16 atoms, 36 k-points, bands at 1 k-point): 68 s on 16 vCPUs (AMD EPYC).", "r²SCAN single point with independent-particle optics, 2 runs (16 atoms, 72 k-points): 25 s (1 k-point for the optics, 25 empty bands) and 4.2 min (58 empty bands) on 4 vCPUs (AMD EPYC).", "Together these used 37 vCPU-minutes."]}}